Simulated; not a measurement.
{"formula": "Ti12PdAl3", "space_group": "P4/mmm", "property": "electric field gradients and quadrupole couplings", "method": {"name": "r²SCAN", "program": "our DFT code", "known_error": "In our tests on 74 crystals, none a known magnet or with a U, 83 quadrupole couplings lay typically 10% from the measured ones, but small ones can be far off, and in four salts with nearly degenerate d orbitals Fe's Mössbauer splittings were mostly 1.6 to 3 times too large."}, "notes": ["The gradients are for atoms at rest. Vzz is the tensor's principal value of largest size. A coupling is the size of eQVzz/h, for the isotope's tabulated quadrupole moment Q (Stone, IAEA, INDC(NDS)-0833, 2021). A site's number counts its element's sites in the structure's order.", "The gradient at Pd is what is left of large parts that cancel. In our repeats of gradients over 0.3 × 10²¹ V/m² that passed our other checks, our DFT code's and VASP's sizes differed by over a quarter at 3 of 36 sites of Pd and 12 of 55 of Pt.", "The gradients are those of the magnetic state, whose order, uneven filling of the orbitals or slight distortion can give a site a gradient or an asymmetry that the structure's symmetry forbids. Where it makes a site's atoms differ, the largest is given. An NQR line leaves out the hyperfine field of that order, which would split it."], "caution": "Some of these results are doubtful; see the notes after them.", "values": {"sites": {"Ti1": {"Vzz_1e21_V_per_m2": 0.08, "asymmetry": 0.0, "isotope": "49Ti", "quadrupole_coupling_size_MHz": 0.501, "highest_NQR_line_MHz": 0.107}, "Ti2": {"Vzz_1e21_V_per_m2": -1.88, "asymmetry": 0.0, "isotope": "49Ti", "quadrupole_coupling_size_MHz": 11.2, "highest_NQR_line_MHz": 2.41}, "Ti3": {"Vzz_1e21_V_per_m2": -1.86, "asymmetry": 0.0, "isotope": "49Ti", "quadrupole_coupling_size_MHz": 11.1, "highest_NQR_line_MHz": 2.38}, "Ti4": {"Vzz_1e21_V_per_m2": -1.02, "asymmetry": 0.08, "isotope": "49Ti", "quadrupole_coupling_size_MHz": 6.09, "highest_NQR_line_MHz": 1.3}, "Ti5": {"Vzz_1e21_V_per_m2": -1.43, "asymmetry": 0.56, "isotope": "49Ti", "quadrupole_coupling_size_MHz": 8.53, "highest_NQR_line_MHz": 1.77}, "Pd": {"Vzz_1e21_V_per_m2": -2.07, "asymmetry": 0.0, "isotope": "105Pd", "quadrupole_coupling_size_MHz": 33.0, "highest_NQR_line_MHz": 9.89}, "Al1": {"Vzz_1e21_V_per_m2": -0.11, "asymmetry": 0.0, "Vzz_axis": "along c", "isotope": "27Al", "quadrupole_coupling_size_MHz": 0.39, "highest_NQR_line_MHz": 0.117}, "Al2": {"Vzz_1e21_V_per_m2": -0.24, "asymmetry": 0.0, "Vzz_axis": "along c", "isotope": "27Al", "quadrupole_coupling_size_MHz": 0.85, "highest_NQR_line_MHz": 0.255}}}, "structure": {"cell": {"a": 4.027, "c": 16.27}, "sites": [["Ti", "1a", 0, 0, 0], ["Ti", "1b", 0, 0, 0.5], ["Ti", "2g", 0, 0, 0.2483], ["Ti", "4i", 0, 0.5, 0.1262], ["Ti", "4i", 0, 0.5, 0.3755], ["Pd", "1c", 0.5, 0.5, 0], ["Al", "1d", 0.5, 0.5, 0.5], ["Al", "2h", 0.5, 0.5, 0.2492]], "relaxed_in": "r²SCAN", "starting_structure": "a calculated one from the Alexandria database"}, "ground_state": {"method": "r²SCAN", "program": "our DFT code", "energy_above_hull_meV_per_atom": 52, "magnetic_order": "antiferromagnetic", "kind_of_order_is_decided_in_this_method": false}, "notes_on_the_results": {"notes": ["By Löwdin's projections, Al1's p orbital along the axis of Vzz holds 0.94 electrons, and the two across it 0.92 each on average; Al2's p orbital along the axis of Vzz holds 0.97 electrons, and the two across it 0.94 each on average. These counts move charge from anions to cations, so they compare only between sites with like neighbours, and to about 0.03 electron. In our tests an imbalance of under 0.2 electron followed the gradient poorly.", "At Ti1, Ti2, Ti3, Ti4, Ti5 and Pd, a coarser mesh of k-points may change the gradient by up to a quarter, or by 0.04 × 10²¹ V/m² where it is small.", "The remaining notes are on the crystal's structure and ground state.", "The magnetic order is undecided, since the lowest states are too close to rank with confidence. DFT often gives a metal weak moments that the real one lacks, so this one's may not be real."]}, "run_times": {"this_property": ["Our DFT code, r²SCAN single point with electric field gradients, 2 runs (16 atoms, spin-polarised): 55 s (324 k-points) and 2.7 min (726 k-points) on 16 vCPUs (AMD EPYC).", "Our DFT code, r²SCAN single point (16 atoms, 864 k-points, spin-polarised): 2.9 min on 16 vCPUs (AMD EPYC).", "Together these used 1.8 vCPU-hours."]}}